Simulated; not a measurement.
{"formula": "C2H7O8PSr", "space_group": "P2_1/c", "property": "band gap", "method": {"name": "HSE06, without phonons or spin–orbit coupling, but for the values that name the coupling", "program": "dft"}, "notes": ["HSE06's band edges were sought on its k-mesh, at points where the ground state's bands lie at or near their edges, and where its own levels pointed to a narrower gap. So a place that symmetry doesn't fix is usually taken from those bands, and is only rough.", "Coordinates of k are in the reciprocal axes of the conventional cell."], "structure": {"cell": {"a": 6.107, "b": 11.149, "c": 11.873, "beta": 118.81}, "sites": [["Sr", "4e", 0.1445, 0.0819, 0.1915], ["H", "4e", 0.0521, 0.6468, 0.7851], ["H", "4e", 0.2269, 0.5735, 0.1702], ["H", "4e", 0.2411, 0.1292, 0.5085], ["H", "4e", 0.3238, 0.6381, 0.2968], ["H", "4e", 0.3443, 0.6301, 0.5942], ["H", "4e", 0.4327, 0.0436, 0.812], ["H", "4e", 0.4831, 0.1888, 0.7176], ["C", "4e", 0.2013, 0.195, 0.9288], ["C", "4e", 0.3547, 0.211, 0.5295], ["P", "4e", 0.359, 0.6732, 0.98], ["O", "4e", 0.1484, 0.0981, 0.9629], ["O", "4e", 0.1395, 0.2235, 0.8138], ["O", "4e", 0.2113, 0.5721, 0.2486], ["O", "4e", 0.1946, 0.5959, 0.8559], ["O", "4e", 0.2224, 0.7093, 0.4652], ["O", "4e", 0.4205, 0.2435, 0.1532], ["O", "4e", 0.4189, 0.5869, 0.6782], ["O", "4e", 0.4284, 0.6003, 0.0988]], "relaxed_in": "r²SCAN+rVV10", "starting_structure": "a measured one from the Crystallography Open Database"}, "values": {"band_gap_eV": 6.88, "gap_type": "indirect", "valence_top_at": "Γ", "conduction_bottom_at": "near k = (0.5, 0.33, 0)", "least_direct_gap_eV": 6.98, "least_direct_gap_at": "near k = (0.5, 0.43, −0.01)", "band_gap_with_spin_orbit_eV": 6.88}, "ground_state": {"method": "r²SCAN+rVV10", "program": "dft", "energy_above_hull_meV_per_atom": 91, "band_gap_eV": 5.62, "magnetic_order": "none"}, "notes_on_the_results": {"notes": ["Spin–orbit coupling doesn't change the gap in r²SCAN on this structure, and so is taken not to change HSE06's."], "on_the_method": {"known_error": "In our tests on 19 crystals other than halides to which it gave over 6 eV, HSE06 missed the measured gap, mostly an edge of absorption, by 0.65 eV on average, and was usually too narrow."}}, "run_times": {"this_property": ["HSE06 single point with band energies (76 atoms, 12 k-points, bands at 9 k-points): 39 s on 32 vCPUs (AMD EPYC).", "r²SCAN single point, 2 runs (76 atoms): 11 s (16 k-points) and 21 s (60 k-points) on 16 vCPUs (AMD EPYC).", "r²SCAN single point with band energies, 4 runs (76 atoms, 16 k-points): from 13 s (bands at 9 k-points) to 39 s (bands at 64 k-points) on 16 vCPUs (AMD EPYC), summing to 1.8 min.", "r²SCAN+SOC single point with band energies (76 atoms, 16 k-points, with a search for the band edges over many further k-points): 52 s on 16 vCPUs (AMD EPYC).", "Together these used 71 vCPU-minutes.", "Of these, the runs added for a study of the band edges with spin–orbit coupling (methods run: r²SCAN, r²SCAN+SOC) used 51 vCPU-minutes.", "A calculation may also rest on runs that weren't added for it."]}}